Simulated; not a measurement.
{"formula": "TeO2", "space_group": "P-1", "property": "Seebeck coefficient against doping and temperature", "of": {"carriers": "electrons"}, "method": {"name": "Boltzmann equation at a constant relaxation time, on HSE06's bands with spin–orbit coupling, as our own script fitted them to its levels and r²SCAN's", "program": "The DFT code and BoltzTraP2 26.3.1", "known_error": "In our only tests with gaps over 1 eV in r²SCAN, on three oxides and TiCoSb, whose gaps reach 2.2 eV, it fell short of all 14 measured coefficients, typically by a third."}, "notes": ["BoltzTraP2 interpolated the bands from 460 k-points that symmetry leaves distinct, and misses further points near the edges by about 1 meV.", "Each mass is that of one parabolic band with as many electrons and the same conductivity or Seebeck coefficient.", "The values without an axis are for grains of all orientations side by side. In so low a symmetry the axes are the conductivity's principal ones, which are found anew at each doping and temperature.", "While one sign of carrier conducts, the coefficient depends on how the relaxation time changes with energy, and not on its length. The second set of values has scattering in proportion to the density of states, which in doped crystals missed measurements by more, nearly always falling short, and sometimes had the wrong sign.", "Doping only moves the Fermi level in the static crystal's bands, which is crude at 10²¹ per cm³. Phonon drag and polarons are left out, and whether the crystal can be so doped or so heated isn't calculated.", "The remaining notes are on the crystal's structure and ground state.", "The gap in r²SCAN+rVV10 is typically 20 to 30% too narrow, by our tests."], "values": {"net_doping_per_cm3": [1e+18, 1e+19, 1e+20, 1e+21], "seebeck_coefficient_microvolt_per_K": {"300 K": [-537, -342, -171, -71], "600 K": [-665, -467, -277, -116], "900 K": [-723, -525, -329, -146]}, "seebeck_coefficient_with_scattering_by_density_of_states_microvolt_per_K": {"300 K": [-458, -263, -90, -8], "600 K": [-566, -368, -179, -48], "900 K": [-637, -439, -245, -86]}, "seebeck_coefficient_by_axis_microvolt_per_K": {"best conducting": {"300 K": [-537, -342, -171, -76], "600 K": [-667, -469, -279, -118], "900 K": [-724, -526, -330, -145]}, "second": {"300 K": [-541, -346, -176, -66], "600 K": [-666, -468, -277, -114], "900 K": [-724, -526, -330, -147]}, "third": {"300 K": [-532, -336, -165, -60], "600 K": [-654, -457, -267, -110], "900 K": [-718, -520, -325, -148]}}, "conductivity_over_relaxation_time_1e18_per_ohm_m_s": {"300 K": [0.037, 0.36, 3.4, 23], "600 K": [0.027, 0.27, 2.6, 20], "900 K": [0.021, 0.21, 2.1, 17]}, "conductivity_over_relaxation_time_by_axis_1e18_per_ohm_m_s": {"best conducting": {"300 K": [0.061, 0.61, 5.7, 40], "600 K": [0.046, 0.46, 4.4, 34], "900 K": [0.036, 0.36, 3.5, 29]}, "second": {"300 K": [0.03, 0.3, 2.9, 20], "600 K": [0.023, 0.23, 2.2, 17], "900 K": [0.018, 0.18, 1.7, 14]}, "third": {"300 K": [0.018, 0.18, 1.7, 10], "600 K": [0.013, 0.13, 1.2, 8.5], "900 K": [0.0095, 0.095, 0.92, 7.3]}}, "fermi_level_above_the_conduction_band_bottom_eV": {"300 K": [-0.09, -0.03, 0.04, 0.17], "600 K": [-0.26, -0.14, -0.02, 0.14], "900 K": [-0.46, -0.28, -0.1, 0.11]}, "conductivity_mass_in_electron_masses": {"300 K": [0.77, 0.77, 0.82, 1.2], "600 K": [1.0, 1.0, 1.1, 1.4], "900 K": [1.3, 1.3, 1.4, 1.7]}, "seebeck_mass_in_electron_masses": {"300 K": [1.4, 1.4, 1.6, 2.4], "600 K": [1.9, 1.9, 2.0, 2.2], "900 K": [2.0, 2.0, 2.0, 2.0]}, "highest_power_factor_over_relaxation_time_1e10_W_per_m_K2_s": {"300 K": 13, "600 K": 29, "900 K": 38}, "doping_at_that_power_factor_per_cm3": {"300 K": 5e+20, "600 K": 5e+20, "900 K": 7e+20}, "seebeck_coefficient_at_that_power_factor_microvolt_per_K": {"300 K": -96, "600 K": -156, "900 K": -178}, "with_a_coefficient_of_at_least_100_microvolt_per_K": {"highest_power_factor_over_relaxation_time_1e10_W_per_m_K2_s": {"300 K": 13}, "doping_at_that_power_factor_per_cm3": {"300 K": 5e+20}, "seebeck_coefficient_at_that_power_factor_microvolt_per_K": {"300 K": -101}}, "gap_of_these_bands_eV": 3.71}, "structure": {"cell": {"a": 5.586, "b": 6.968, "c": 7.85, "alpha": 107.04, "beta": 93.3, "gamma": 109.71}, "sites": [["Te", "2i", 0.034, 0.0363, 0.2492], ["Te", "2i", 0.2563, 0.6741, 0.9727], ["Te", "2i", 0.3824, 0.6327, 0.4132], ["O", "2i", 0.0251, 0.3487, 0.8869], ["O", "2i", 0.0905, 0.332, 0.2644], ["O", "2i", 0.2585, 0.0039, 0.0766], ["O", "2i", 0.2809, 0.0891, 0.4495], ["O", "2i", 0.382, 0.5144, 0.629], ["O", "2i", 0.4724, 0.6759, 0.1706]], "relaxed_in": "r²SCAN+rVV10", "starting_structure": "a calculated one from the Materials Project"}, "ground_state": {"method": "r²SCAN+rVV10", "program": "dft", "energy_above_hull_meV_per_atom": 31, "magnetic_order": "none"}, "notes_on_the_results": {"notes": ["The bands are r²SCAN's, corrected by a fit to HSE06's own levels at 40 k-points. Near the edges the fit misses a point that is left out of it by about 4 meV, on average.", "The bands have a gap of 3.71 eV, against a gap of 3.02 eV in r²SCAN with spin–orbit coupling.", "Within 0.3 eV of their bottom, the conduction bands have minima at a point near k = (0.13, 0.32, 0.04) (2 valleys), at a point near k = (0.06, −0.1, 0.21) (2 valleys, 0.10 eV higher), at the zone-boundary point k = (0.5, −0.5, 0.5) (one valley, 0.13 eV higher) and at the zone-boundary point k = (0, 0.5, 0) (one valley, 0.20 eV higher). Here k is in the reciprocal axes of the conventional cell. Valleys with a barrier of under 15 meV between them count as one.", "The highest power factor is sought among the dopings of 10¹⁷ to 10²¹ per cm³ that give the coefficient the carriers' own sign, and leave the Fermi level within 0.5 eV of the gap. At 300 K its coefficient is under 100 μV/K in size, so the carriers' own conduction of heat would leave a poor thermoelectric.", "The remaining notes are on the crystal's structure and ground state.", "The crystal lies 31 meV per atom above another structure of this formula, a measured one (COD 1530871) in space group P4_32_12, whose strongest bonds, judged by their lengths, form a three-dimensional network."]}, "run_times": {"this_property": ["r²SCAN single point (18 atoms, 48 k-points): 16 s on 4 vCPUs (AMD EPYC).", "r²SCAN single point (18 atoms, 140 k-points): 22 s on 16 vCPUs (Intel Xeon).", "r²SCAN single point with band energies, 3 runs (18 atoms, 48 k-points): from 8 s (bands at 45 k-points) to 14 s (bands at 156 k-points) on 16 vCPUs (AMD EPYC), summing to 34 s.", "r²SCAN+SOC single point with band energies, 10 runs (18 atoms, 48 k-points): from 16 s (bands at 10 k-points) to 55 s (bands at 76 k-points) on 16 vCPUs (AMD EPYC), summing to 5.8 min.", "Gaussian-process model of a hybrid's correction to the bands, 3 runs: 2 s each on 4 vCPUs (Intel Xeon), summing to 6 s.", "HSE06+SOC single point with band energies, 3 runs (18 atoms, 18 k-points, light settings): from 59 s (bands at 9 k-points) to 72 s (bands at 12 k-points) on 32 vCPUs (AMD EPYC), summing to 3.3 min.", "BoltzTraP2, band interpolation and Boltzmann transport (18 atoms, 9 bands, 460 irreducible k-points): 7 s on 4 vCPUs (Intel Xeon).", "BoltzTraP2, band interpolation and search for valleys (18 atoms, 9 bands, 460 irreducible k-points): 4 s on 4 vCPUs (Intel Xeon).", "Together these used 3.6 vCPU-hours."]}}